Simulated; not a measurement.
{"film": "amorphous Ga₂O₃", "defect": "an oxygen vacancy", "method": "Plane-wave PAW DFT in VASP 6.6.1, with the potentials In_d, Ga_d_GW, Zn, O and H, at 450 eV, in a periodic amorphous cell of about 72 metal atoms, made self-consistent at the one k-point (¼, ¼, ¼). Each run begins with a rough one in PBEsol, which in a charged cell gives a BRMIX warning, as it starts from neutral atoms. Every run is a single point at a structure that r²SCAN relaxed in our DFT code, in a cell that a learned potential had quenched. A defect's structure is a minimum from a search about one site. It needn't be the lowest there, nor its charge the stable one. The cell has one defect for about 100 O, and a uniform background cancels any charge. Its O are matched to the perfect film's by the least movement, which also names any vacant site, and a distance from the defect is from the nearest of that site and its H. r²SCAN and LAK are meta-GGAs, and HSE06 is a screened hybrid. A quadrupole coupling, as NMR sees it, is C_Q = eQV_zz/h, where V_zz is the largest principal value in size of the electric field gradient at the nucleus, with the atoms at rest and no spin. η is that tensor's asymmetry, from 0 to 1, and near 1 the sign of C_Q means little. Q is 2.85783 for ²H, −25.58 for ¹⁷O, 772 for ¹¹⁵In, 107 for ⁷¹Ga and 122 for ⁶⁷Zn, in mb (Pyykkö, Mol. Phys. 116, 1328, 2018), the last good to 8%. The cores are frozen, so their polarisation is left out. The atoms described are any H, any hydroxyl's O, the nearest metal to any H on metal and, where electrons are trapped, the nearby metal or pair of metals whose spheres gain most s electrons in r²SCAN. Beside an H, those must also match the metals that hold the electrons in our DFT code. If that leaves no O or no metal, the most changed one is added, which is that within 4 Å whose 1s level the defect moves most, up or down. In, Ga and Zn count as bonded to O within 2.65, 2.35 and 2.5 Å, and to H within 2.45, 2.2 and 2.25, and H to O within 1.3.", "film's_making": "The film is modelled by 8 cubic, periodic and stoichiometric cells of 180 atoms, with no surface and no hydrogen of their own. A learned potential cooled each from a melt, at 10 K/ps from 1,900 to 700 K, at no pressure. r²SCAN relaxed the cells to zero pressure, though a cube keeps a shear stress of about 1 GPa, and aged them: it put a vacancy (neutral, and +2) or a proton at each O, or a hydride beside each metal atom, relaxed, undid that and relaxed again, and kept any form that was over 0.04 eV lower with no O–O or metal–metal bond. A wider search can still find lower ones. A sputtered or ALD film isn't made so, and its structure may differ.", "known_errors": "Against PySCF's r²SCAN with all electrons in 11 small molecules, the gradients at In, Ga and Zn were on average 10 to 12% too small with the usual potentials, and 2 to 4% with semicore ones, which free the next s and p shells. With either they were about 4% too small at O, and 3% too large at H. In four cells of amorphous InGaZnO₄, semicore potentials raised In's by 10%, Ga's by 9% and Zn's by 4%. No value here is corrected for that. In five defects' cells with the usual potentials, a cutoff of 600 eV or four k-points moved an element's in r²SCAN by under 1% on average. No larger cell was tried, and no second code has repeated a film.", "lab_check": "Against seven measured couplings of Zn, Ga and O in crystalline oxides and hydroxides, r²SCAN's median miss was 20%, which misses our bar of 15%, LAK's 20% and HSE06's 18%. r²SCAN's were 20 to 26% too small at three Ga, 43% at the one Zn, and up to 17% too large at three O. With semicore potentials, which we tried afterwards, its median miss was 18%. We found none at In or H, or in a film.", "series": "Quadrupole couplings: oxygen vacancies in amorphous Ga₂O₃", "cell": {"name": "cell 8, site 156", "atoms_with_no_defect": "Ga72 O108", "side_Å": 12.96, "film's_density_g/cm³": 5.26}, "charge": "0", "metals_about_the_vacant_site_in_the_perfect_film": "Ga3", "atoms_within_4_Å_of_the_defect_or_described_below,_by_their_numbers_in_this_cell,_xyz_in_Å": "the vacant site: 0.00 0.00 0.00; Ga 14: 0.54 -0.39 -1.26; Ga 56: -1.42 1.01 -0.48; Ga 20: 0.71 -1.11 1.82; O 150: 1.83 0.34 1.53; O 170: -0.61 -2.27 1.02; O 158: 2.32 -0.87 -0.85; O 172: -0.37 -2.04 -1.76; Ga 1: -1.73 -2.09 -0.51; O 95: -2.67 -0.50 -0.59; O 151: -1.90 1.76 1.12; O 91: 0.49 0.45 -2.89; Ga 68: 1.66 2.19 1.16; O 110: 0.40 2.96 0.05; O 161: -0.28 -0.45 3.24; Ga 58: -1.52 0.96 2.76; Ga 39: 3.31 0.12 0.37; O 98: 0.01 2.30 2.60; O 135: -1.94 2.47 -1.53; O 163: 3.05 1.90 -0.12; O 108: 1.94 -2.40 2.04; Ga 18: -0.91 3.46 1.36; O 173: -2.82 -0.47 2.64", "nuclei": [{"nucleus": "¹⁷O of atom 170", "is": "the most changed O within 4 Å", "neighbours_(and_how_many_O_each_metal_has)": "Ga at 1.88 Å (4 O), Ga at 1.90 Å (4 O), Ga at 1.94 Å (4 O)", "from_the_defect_Å": 2.56, "in_the_perfect_film": "Ga at 1.83 Å (4 O), Ga at 1.85 Å (4 O), Ga at 2.01 Å (5 O)", "moved_from_there_Å": 0.15, "in_the_perfect_film_in_r²SCAN": {"C_Q_MHz": 5.05, "η": 0.41}, "C_Q_MHz": {"r²SCAN": 6.43, "LAK": 6.1, "HSE06": 6.59}, "η": {"r²SCAN": 0.13, "LAK": 0.15, "HSE06": 0.12}}, {"nucleus": "⁷¹Ga of atom 14", "is": "a metal with a share of the trapped electrons", "neighbours": "O at 1.83, 1.89 and 1.95 Å; nearest metal Ga at 2.52 Å", "from_the_defect_Å": 1.42, "in_the_perfect_film": "O at 1.82, 1.83, 1.88 and 1.90 Å; nearest metal Ga at 3.07 Å", "moved_from_there_Å": 0.56, "s_electrons_gained_in_r²SCAN": 0.1, "in_the_perfect_film_in_r²SCAN": {"C_Q_MHz": -16.4, "η": 0.93}, "C_Q_MHz": {"r²SCAN": 19.2, "LAK": 19.9, "HSE06": 19.7}, "η": {"r²SCAN": 0.57, "LAK": 0.67, "HSE06": 0.62}}, {"nucleus": "⁷¹Ga of atom 56", "is": "a metal with a share of the trapped electrons", "neighbours": "O at 1.83, 1.87 and 1.97 Å; nearest metal Ga at 2.52 Å", "from_the_defect_Å": 1.8, "in_the_perfect_film": "O at 1.81, 1.84, 1.90 and 1.90 Å; nearest metal Ga at 3.07 Å", "moved_from_there_Å": 0.15, "s_electrons_gained_in_r²SCAN": 0.09, "in_the_perfect_film_in_r²SCAN": {"C_Q_MHz": 21.3, "η": 0.35}, "C_Q_MHz": {"r²SCAN": -22.2, "LAK": -23.3, "HSE06": -22.9}, "η": {"r²SCAN": 0.9, "LAK": 0.86, "HSE06": 0.9}}], "other_atoms_within_4_Å": {"columns": "the atom (and its neighbours), its distance from the defect in Å, C_Q in MHz in the perfect film in r²SCAN, the same here in r²SCAN, LAK and HSE06, and η here in r²SCAN", "rows": ["Ga 20 (4 O, was 5 O) 2.25 10.7 25.9 26.1 26.7 0.36", "O 150 (Ga3) 2.41 4.01 4.75 4.47 4.90 0.58", "O 158 (Ga3) 2.62 5.45 5.59 5.18 5.79 0.53", "O 172 (Ga3) 2.72 4.89 5.04 4.70 5.23 0.42", "Ga 1 (4 O) 2.76 6.6 13.4 13.5 14.1 0.13", "O 95 (Ga3) 2.78 5.31 5.06 4.72 5.25 0.32", "O 151 (Ga3) 2.82 3.54 3.85 3.59 4.00 0.18", "O 91 (Ga3) 2.96 5.09 5.32 4.95 5.58 0.27", "Ga 68 (5 O) 2.98 16.1 14.3 14.4 14.7 0.87", "O 110 (Ga3) 2.99 4.68 4.51 4.28 4.67 0.51", "O 161 (Ga3) 3.28 5.56 5.64 5.41 5.76 0.13", "Ga 58 (5 O) 3.29 12.5 -10.4 -10.4 -10.8 0.96", "Ga 39 (4 O) 3.34 -13.2 17.4 17.4 18.1 0.98", "O 98 (Ga4) 3.47 2.23 2.38 2.27 2.46 0.62", "O 135 (Ga3) 3.49 5.19 5.39 5.00 5.60 0.47", "O 163 (Ga3) 3.59 4.60 4.60 4.27 4.80 0.28", "O 108 (Ga3) 3.70 4.77 -4.47 -4.18 -4.67 0.93", "Ga 18 (5 O) 3.83 21.7 22.4 22.5 23.1 0.97", "O 173 (Ga3) 3.89 5.13 5.20 4.81 5.41 0.13"]}, "run_times": ["r²SCAN ground state, with core levels and field gradients, in VASP, 2 runs (179 to 180 atoms): 736 to 747 s each on 16 vCPUs (AMD EPYC).", "LAK ground state, with core levels and field gradients, in VASP (179 atoms): 484 s on 16 vCPUs (AMD EPYC).", "HSE06 ground state, with core levels and field gradients, in VASP (179 atoms): 2,791 s on 16 vCPUs (AMD EPYC)."]}